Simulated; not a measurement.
{"formula": "LiRuIrSi", "space_group": "F-43m", "property": "band gap", "method": {"name": "HSE06, without phonons or spin–orbit coupling", "program": "dft", "known_error": "In our tests HSE06 closed several narrow gaps, of up to 0.3 eV, and an optical one of 0.75 eV. A zero can also be false where the real crystal has a lower symmetry."}, "values": {"band_gap_eV": 0.0, "band_gap_with_spin_orbit_eV": null}, "structure": {"cell": {"a": 5.764}, "sites": [["Li", "4a", 0, 0, 0], ["Ru", "4c", 0.25, 0.25, 0.25], ["Ir", "4d", 0.75, 0.75, 0.75], ["Si", "4b", 0.5, 0.5, 0.5]], "relaxed_in": "r²SCAN", "starting_structure": "a calculated one from the Alexandria database"}, "ground_state": {"method": "r²SCAN", "program": "dft", "energy_above_hull_meV_per_atom": 30, "band_gap_eV": 0.0, "band_gap_with_spin_orbit_eV": 0.0, "magnetic_order": "none"}, "notes_on_the_results": {"notes": ["HSE06 with spin–orbit coupling wasn't run, since so plain a metal would have no gap with it either."]}, "run_times": {"this_property": ["HSE06 single point with band energies (4 atoms, 7×7×7 k-mesh, bands at 3 k-points): 18 s on 16 vCPUs (Intel Xeon)."]}}